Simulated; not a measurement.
{"formula": "FrRb3Au4", "space_group": "R-3m", "property": "refractive index and optical absorption", "method": {"name": "r²SCAN with spin–orbit coupling, by independent particles, with the shift that would give HSE06's gap without the coupling, and without excitons, local fields or phonons", "program": "dft", "known_error": "In our tests it missed 15 measured gaps of compounds of Tl, Pb or Bi by 0.4 eV on average, mostly too low, and eight refractive indices were 4% too high."}, "notes": ["Each transition is smeared by 0.1 eV, which limits how well an onset is placed.", "The remaining notes are on the crystal's structure and ground state.", "Nearly all the compounds of Fr from which the hull is built are copies of like elements' compounds, so a missing competing phase is likelier than usual.", "In an intermetallic compound, boride, carbide or silicide of a transition metal, the gap in r²SCAN can be too wide as well as too narrow."], "structure": {"cell": {"a": 5.882, "c": 28.943}, "sites": [["Fr", "3a", 0, 0, 0], ["Rb", "3b", 0, 0, 0.5], ["Rb", "6c", 0, 0, 0.2491], ["Au", "6c", 0, 0, 0.1277], ["Au", "6c", 0, 0, 0.3786]], "relaxed_in": "r²SCAN", "starting_structure": "a guess, made by putting other elements into another crystal's structure, with its cell estimated from like compounds, by learned potentials and a fit to DFT's volumes"}, "values": {"refractive_index_at_long_wavelengths": 2.57, "electronic_permittivity": 6.63, "refractive_index_at_589_nm": 3.21, "birefringence_at_long_wavelengths": 0.003, "birefringence_at_589_nm": 0.001, "abbe_number": null, "onset_of_direct_absorption_at_1_per_μm_eV": 1.55, "onset_above_band_gap_eV": 1.04, "onset_of_direct_absorption_at_10_per_μm_eV": 2.06, "direct_absorption_at_589_nm_per_μm": 12, "efficiency_of_an_ideal_solar_cell_0.5_μm_thick_by_direct_absorption_percent": 5.7}, "ground_state": {"method": "r²SCAN", "program": "dft", "energy_above_hull_meV_per_atom": 28, "magnetic_order": "none"}, "notes_on_the_results": {"notes": ["Every transition is moved down by 0.09 eV, which without the coupling would make the least direct gap 1.86 eV, as in HSE06. The coupling narrows r²SCAN's least direct gap by 0.45 eV, to 1.50 eV, which the shift makes 1.41 eV. It narrows r²SCAN's band gap by 0.03 eV, and the same change turns the 0.54 eV in HSE06 into 0.51 eV.", "The polarisations' onsets lie close together: their spread, from where one reaches 1 per μm to where all do, is 0.01 eV.", "Up to 8 eV, the mean ε₂, smoothed by 0.1 eV, has peaks of 9.5 at 3.3 eV and 2.5 at 7.6 eV.", "Light of 589 nm lies above the direct gap, so the index there is the real part of a complex one, which we haven't tested and which can change fast with the wavelength. The mean index doesn't rise from 656 nm to 486, where it is 3.17 and 3.15, so it has no Abbe number.", "Sunlight (AM1.5G) offers 66.5 mA/cm² above the band gap of 0.51 eV, of which a film 500 nm thick on a mirror, with no reflection at its front, absorbs 27.3 by direct transitions. With only the radiative loss of a perfect absorber with that gap, a film's efficiency would be 5.7%. With so indirect a gap a real film also absorbs with a phonon's help, as silicon does, and could be far more efficient.", "Without the coupling, by the same functional and shift, absorption would reach 1 per μm at 1.86 eV, which is 1.32 eV above its band gap of 0.54 eV; at 589 nm the absorption would be 9.8 per μm and the index 3.22; a film's efficiency would be 4.0%.", "The onsets share the error of HSE06's gap. In our tests on 27 semiconductors to which it gave under 1 eV, HSE06 missed the measured gap by 0.2 eV on average."]}, "run_times": {"this_property": ["r²SCAN single point, 2 runs (8 atoms): 6 s (32 k-points) and 13 s (196 k-points) on 4 vCPUs (AMD EPYC).", "HSE06 single point (8 atoms, 64 k-points): 23 s on 16 vCPUs (Intel Xeon).", "r²SCAN+SOC single point with band energies (8 atoms, 64 k-points, with a search for the band edges over many further k-points): 70 s on 16 vCPUs (AMD EPYC).", "r²SCAN+SOC single point with independent-particle optics (8 atoms, 108 k-points, 2,916-point k-mesh for the optics, 100 empty bands): 19 min on 16 vCPUs (AMD EPYC).", "r²SCAN single point with independent-particle optics (8 atoms, 108 k-points, 2,916-point k-mesh for the optics, 50 empty bands): 1.9 min on 16 vCPUs (Intel Xeon).", "r²SCAN single point with independent-particle optics (8 atoms, 108 k-points, 50 empty bands, k·p interpolation between the k-points): 7.8 min on 4 vCPUs (AMD EPYC).", "Together these used 6.5 vCPU-hours."]}}